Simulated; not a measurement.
{"formula": "ThOTe", "space_group": "P4/nmm", "property": "the gap in a hybrid whose share of exact exchange follows the crystal's screening", "method": {"name": "a dielectric-dependent hybrid, starting from the crystal as relaxed in r²SCAN", "program": "dft", "run_in": "DD-r²SCANH with spin–orbit coupling", "in_general": "DD-r²SCANH is r²SCAN with a share 1/ε∞ of exact exchange at every range. Elements beyond Ni bring spin–orbit coupling, except beside some lanthanides. Zero-point motion, narrowing wide gaps by up to 1 eV, is omitted. Allowing for both, over 39 solids (Riemelmoser et al., 2026, Nat. Commun. 17, 8323) its mean error was 0.1 eV for gaps under 4.5 eV and 0.4 above. HSE06 rivals it only below 2 eV. The DFT code gives the permittivity and the levels, and our own scripts find the band edges among them.", "caveats": ["This hybrid has no fitted number, but its authors chose r²SCAN as its base by agreement with measured band gaps, and this crystal may have been among those compared."]}, "notes": ["The DFT code calculated the crystal as relaxed in r²SCAN, with no atom moved, in the dielectric-dependent hybrid DD-r²SCANH, which here is r²SCAN with 12.3% exact exchange at every range."], "caution": "Some of these results are doubtful; see the notes after them.", "values": {"band_gap_by_DD-r²SCANH_in_eV": 1.37, "excess_of_the_least_direct_gap_over_the_band_gap_by_DD-r²SCANH_in_eV": 0, "electronic_permittivity_by_r²SCAN": 8.15}, "structure": {"origin_choice": 2, "cell": {"a": 4.041, "c": 8.969}, "sites": [["Th", "2c", 0.25, 0.25, 0.1466], ["O", "2a", 0.75, 0.25, 0], ["Te", "2c", 0.25, 0.25, 0.6724]], "relaxed_in": "r²SCAN", "starting_structure": "a measured one from the Crystallography Open Database"}, "notes_on_the_results": {"notes": ["That share is the inverse of the electronic permittivity, which by perturbation theory in r²SCAN is 8.15, the mean of the principal values 6.60, 8.93 and 8.93.", "Band gap in DD-r²SCANH, with spin–orbit coupling: 1.37 eV, direct, at Γ. Without the coupling the band gap is 1.71 eV.", "This crystal may have f levels at a band edge. None of the solids behind this hybrid's stated error does, so its error here may be larger."]}, "run_times": {"this_calculation": ["r²SCAN DFPT permittivity and Born charges with their ground state (6 atoms, 144 k-points, 486-point k-mesh for the density and further k-points of its own for the field's response): 1.7 min on 4 vCPUs (AMD EPYC).", "r²SCAN-based global hybrid single point with band energies (6 atoms, 147 k-points, bands at 1 k-point): 24 s on 16 vCPUs (AMD EPYC).", "r²SCAN-based global hybrid+SOC single point (6 atoms, 147 k-points): 2.2 min on 16 vCPUs (AMD EPYC).", "Together these used 48 vCPU-minutes."]}}